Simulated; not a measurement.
{"formula": "HfIrPdGa", "space_group": "I-4m2", "property": "electric field gradients and quadrupole couplings", "method": {"name": "r²SCAN", "program": "our DFT code", "known_error": "These runs use's own PAW data, which differ from the ground state's."}, "notes": ["The gradients are for atoms at rest. Vzz is the tensor's principal value of largest size. A coupling is the size of eQVzz/h, for the isotope's tabulated quadrupole moment Q (Stone, IAEA, INDC(NDS)-0833, 2021).", "Spin–orbit coupling is left out, which can move the gradients at and beside Hf and Ir. In our tests it moved some heavy elements' by next to nothing, and Bi's in Bi₂Se₃ by over half."], "caution": "Some of these results are doubtful; see the notes after them.", "structure": {"cell": {"a": 4.096, "c": 7.508}, "sites": [["Hf", "2a", 0, 0, 0], ["Ir", "2c", 0, 0.5, 0.25], ["Pd", "2d", 0, 0.5, 0.75], ["Ga", "2b", 0, 0, 0.5]], "relaxed_in": "r²SCAN", "starting_structure": "a calculated one from the Alexandria database"}, "values": {"sites": {"Hf": {"Vzz_1e21_V_per_m2": -7.23, "asymmetry": 0.0, "isotope": "177Hf", "quadrupole_coupling_size_MHz": 589, "highest_NQR_line_MHz": 126}, "Ir": {"Vzz_1e21_V_per_m2": -12.7, "asymmetry": 0.0, "Vzz_axis": "along c", "isotope": "191Ir", "quadrupole_coupling_size_MHz": 251, "highest_NQR_line_MHz": 125}, "Pd": {"Vzz_1e21_V_per_m2": -0.49, "asymmetry": 0.0, "isotope": "105Pd", "quadrupole_coupling_size_MHz": 7.81, "highest_NQR_line_MHz": 2.34}, "Ga": {"Vzz_1e21_V_per_m2": 2.58, "asymmetry": 0.0, "isotope": "69Ga", "quadrupole_coupling_size_MHz": 10.7, "highest_NQR_line_MHz": 5.34}}}, "ground_state": {"method": "r²SCAN", "program": "our DFT code", "energy_above_hull_meV_per_atom": 55, "magnetic_order": "none"}, "notes_on_the_results": {"notes": ["By Löwdin's projections in our DFT code, Ir's d orbitals hold 8.04 electrons, and dxy + dx²−y² − (dxz + dyz)/2 − dz² is +0.02, with z along the axis of Vzz. These counts move charge from anions to cations, so they compare only between sites with like neighbours, and to about 0.03 electron. A positive imbalance makes Vzz more positive, but uneven p orbitals, which aren't counted, often outweigh it.", "The gradient at Pd is what is left of large parts that cancel. In our repeats of gradients over 0.3 × 10²¹ V/m² that passed our other checks, our DFT code's and VASP's sizes differed by over a quarter at 3 of 36 sites of Pd.", "The gradient at Ir is less sure than the known error says.", "At Hf, Pd and Ga, a coarser mesh of k-points may change the gradient by up to a quarter, or by 0.04 × 10²¹ V/m² where it is small."]}, "run_times": {"this_property": ["Our DFT code, r²SCAN single point with electric field gradients (4 atoms, 16,000 k-points): 4.3 min on 4 vCPUs (Intel Xeon).", "Our DFT code, r²SCAN single point with electric field gradients on a coarser k-mesh as a check (4 atoms, 6,400 k-points): 47 s on 4 vCPUs (Intel Xeon).", "Our DFT code, r²SCAN single point (4 atoms, 3,456 k-points): 81 s on 4 vCPUs (Intel Xeon).", "Together these used 26 vCPU-minutes."]}}